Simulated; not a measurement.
{"formula": "LaOCl", "space_group": "P4/nmm", "property": "relaxed structure and ground state", "method": {"name": "optB88-vdW", "program": "VASP 6.6.1", "in_general": "The crystal is relaxed with density functional theory in VASP, a plane-wave PAW code, using optB88-vdW, a nonlocal van der Waals functional, with spin. DFT starts from a learned potential's guess (PET-MAD or PET-OMat) where that lies near the starting structure, and from the starting structure too where the guess goes far. A few collinear magnetic orders are tried wherever a moment survives, and the relaxation keeps the starting symmetry unless such an order lowers it. All this is at 0 K, for perfectly ordered crystals, without zero-point energy, spin–orbit coupling or a Hubbard U. VASP gives the energies, forces and stresses, and our own optimiser moves the atoms and the cell, with the stress corrected for the finite cutoff."}, "values": {"volume_Å3_per_atom": 19.53, "density_g_per_cm3": 5.4, "formation_energy_eV_per_atom": -3.487, "band_gap_eV": 3.99, "least_direct_gap_eV": 3.99, "magnetic_order": "none"}, "structure": {"origin_choice": 2, "cell": {"a": 4.115, "c": 6.919}, "sites": [["La", "2c", 0.25, 0.25, 0.176], ["O", "2a", 0.75, 0.25, 0], ["Cl", "2c", 0.25, 0.25, 0.6305]], "relaxed_in": "optB88-vdW", "starting_structure": "a measured one from the Crystallography Open Database", "before_relaxation": {"space_group": "P4/nmm", "origin_choice": 2, "cell": {"a": 4.12, "c": 6.883}, "sites": [["La", "2c", 0.25, 0.25, 0.1756], ["O", "2a", 0.75, 0.25, 0], ["Cl", "2c", 0.25, 0.25, 0.6299]]}}, "measured": ["Measured at 293 K: a = 4.120 Å and c = 6.883 Å (Maslen et al., Acta Crystallographica B, 1996; COD 2101549). The relaxed volume is 0.3% larger. In the measured cell, the relaxed fractional coordinates put every atom within 0.01 Å of its measured place."], "notes_on_the_results": {"notes": ["Relaxed LaOCl: space group P4/nmm, 6 atoms in the primitive cell, 19.53 Å³ per atom, 5.40 g/cm³", "Neighbours: La has 4 O at 2.39 Å and 5 Cl (1 at 3.14 and 4 at 3.20 Å) [1 more Cl at 3.77 Å]. O has 4 La at 2.39 Å. Cl has 5 La (1 at 3.14 and 4 at 3.20 Å). The shortest La–La distance is 3.79 Å.", "Formation energy: −3.487 eV per atom, from double hcp La (space group P6_3/mmc), O₂ molecules and Cl₂ molecules.", "Magnetism: no moments survive from a start with parallel spins.", "Band gap (optB88-vdW): 3.99 eV, direct, at Γ."]}, "run_times": {"this_calculation": ["VASP, optB88-vdW single point, 2 runs (6 atoms): 45 s (75 k-points, spin-polarised, light settings) and 70 s (150 k-points) on 16 vCPUs (AMD EPYC).", "The learned potential PET-OMat, finite-difference Hessian to precondition DFT's relaxation (6 atoms): 10 s on 4 vCPUs (AMD EPYC).", "VASP, optB88-vdW relaxation (6 atoms, 75 k-points, 3 steps): 74 s on 16 vCPUs (AMD EPYC).", "VASP, optB88-vdW single point with band energies (6 atoms, 72 k-points, bands at 73 k-points): 1.8 min on 16 vCPUs (AMD EPYC).", "Together these used 80 vCPU-minutes."]}}